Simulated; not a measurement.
{"formula": "CuIn5S8", "space_group": "F-43m", "property": "lattice thermal conductivity", "of": {"temperature_K": 600}, "method": {"name": "the phonons' Boltzmann equation with three-phonon, four-phonon and isotope scattering, and wave-like tunnelling between branches, on forces from r²SCAN", "program": "The DFT code, phono3py 4.13 and FourPhonon 1.3, with our own scripts for the force constants", "known_error": "In our test of r²SCAN near 300 K on 7 crystals with such strongly damped phonons, it was typically a factor of 1.4 from the measured value, and mostly too low."}, "notes": ["The crystal is taken as perfectly ordered, and any mixing of its elements on one kind of site, as in a solid solution, would usually lower the conductivity, and greatly if their masses differ widely.", "The conductivity is a mean over directions, for the perfect lattice as it is at 0 K, whether or not that survives to this temperature.", "The force constants were fitted to the forces in 56 randomly displaced supercells, with Born charges found by perturbation theory with r²SCAN.", "The strongest bonds set the cubic forces' share, which says little of a loosely held atom.", "The carriers' medians are weighted by the heat that each mode carries, and that of the free path needn't be the product of the other two. These medians follow whichever modes still carry the heat, so more scattering can raise them.", "Branches are counted from the lowest at each wavevector.", "The phonons' mesh has 729 wavevectors, and a listed mode's share of the heat is that of all its equivalent wavevectors together. The modes nearest Γ also stand for the longer waves that the mesh misses, so their shares, and those of the lowest frequencies, depend on the mesh. The four-phonon rates are sampled at random, so the lifetime and share of a mode that is scattered mostly that way can be far off.", "Tunnelling between branches is in the conductivity, and is left out of the shares of the heat and of the medians.", "An element's sites are numbered in the order in which the structure lists them.", "Wavevectors q are in the reciprocal axes of the conventional cell.", "The remaining notes are on the crystal's structure and ground state.", "r²SCAN puts Cu's and Ag's filled d levels too high, so such a compound's gap is typically 0.6 to 1.1 eV too narrow, and can close."], "caution": "Some of these results are doubtful; see the notes after them.", "structure": {"cell": {"a": 10.729}, "sites": [["Cu", "4a", 0, 0, 0], ["In", "4c", 0.25, 0.25, 0.25], ["In", "16e", 0.6313, 0.6313, 0.6313], ["S", "16e", 0.3839, 0.3839, 0.3839], ["S", "16e", 0.8732, 0.8732, 0.8732]], "relaxed_in": "r²SCAN", "starting_structure": "a calculated one from the Materials Project"}, "values": {"conductivity_W_per_m_K": 1.7, "isotopically_pure_conductivity_W_per_m_K": 1.7, "conductivity_in_100_nm_grains_W_per_m_K": 1.2, "frequency_below_which_heat_is_carried_in_100_nm_grains_cm-1": {"50%": 42, "90%": 113}, "percent_of_heat_by_the_lowest_three_branches_in_100_nm_grains": 74, "lattice_thermal_diffusivity_mm2_per_s": 0.93, "isochoric_heat_capacity_MJ_per_m3_K": 1.84, "heat_carriers": {"median_free_path_nm": 32, "median_speed_km_per_s": 2.2, "median_lifetime_ps": 11, "percent_of_heat_capacity_that_carries_half_the_heat": 0.46}, "frequency_below_which_heat_is_carried_cm-1": {"50%": 31, "90%": 95}, "percent_of_heat_by_frequency_cm-1": {"0 to 20": 30, "20 to 40": 30, "40 to 60": 23, "60 to 80": 4, "80 to 100": 3, "100 to 120": 3, "120 to 140": 1, "140 to 160": 1, "over 160": 4}, "percent_of_heat_by_branch": {"1": 33, "2": 35, "3": 14, "4": 1, "5": 1, "6": 4, "7 to 42": 12}, "modes_that_carry_the_most_heat": [{"branch": 2, "at": "q = (1/9, 1/9, 1/9)", "equivalent_wavevectors": 8, "frequency_cm-1": 13, "speed_km_per_s": 2.2, "lifetime_ps": 97, "percent_of_heat": 8.7}, {"branch": 1, "at": "q = (1/9, 1/9, 1/9)", "equivalent_wavevectors": 8, "frequency_cm-1": 13, "speed_km_per_s": 2.2, "lifetime_ps": 97, "percent_of_heat": 8.7}, {"branch": 3, "at": "q = (1/9, 1/9, 1/9)", "equivalent_wavevectors": 8, "frequency_cm-1": 31, "speed_km_per_s": 5.1, "lifetime_ps": 12, "percent_of_heat": 5.8}, {"branch": 2, "at": "q = (2/9, 0, 0)", "equivalent_wavevectors": 6, "frequency_cm-1": 20, "speed_km_per_s": 2.8, "lifetime_ps": 53, "percent_of_heat": 5.3}, {"branch": 1, "at": "q = (2/9, 0, 0)", "equivalent_wavevectors": 6, "frequency_cm-1": 20, "speed_km_per_s": 2.8, "lifetime_ps": 53, "percent_of_heat": 5.3}, {"branch": 3, "at": "q = (2/9, 2/9, 0)", "equivalent_wavevectors": 12, "frequency_cm-1": 48, "speed_km_per_s": 4.5, "lifetime_ps": 7.8, "percent_of_heat": 3.5}, {"branch": 2, "at": "q = (1/3, 1/3, 1/9)", "equivalent_wavevectors": 24, "frequency_cm-1": 39, "speed_km_per_s": 2.6, "lifetime_ps": 14, "percent_of_heat": 3.4}, {"branch": 1, "at": "q = (1/3, 1/9, 1/9)", "equivalent_wavevectors": 24, "frequency_cm-1": 27, "speed_km_per_s": 2.6, "lifetime_ps": 12, "percent_of_heat": 3.3}], "heat_capacity_weighted_anharmonic_linewidth_percent_of_frequency": 6.0, "cubic_forces_at_classical_thermal_displacements_percent_of_harmonic": 28, "four_phonon_percent_of_heat_carrying_phonons_scattering": 17, "tunnelling_percent_of_conductivity": 18}, "ground_state": {"method": "r²SCAN", "program": "dft", "energy_above_hull_meV_per_atom": 0, "magnetic_order": "none"}, "notes_on_the_results": {"notes": ["The conductivity would be 20% higher without four-phonon scattering, and unchanged in the relaxation-time approximation.", "Our own correction for the longest sound waves, which phono3py's mesh samples poorly, gives 14% of the conductivity.", "The grains' walls are taken to scatter every phonon. The conductivity in grains includes 0.28 W/(m K) of tunnelling, which was calculated again with the walls' scattering added to the modes' widths.", "Tunnelling isn't calculated again for the mean values without four-phonon scattering and with one isotope of each element, but is held at 0.30 W/(m K).", "By the fitted force constants, the lowest optical mode at Γ is 53 cm⁻¹, with 87% of its kinetic energy on In (87% on In2) and 13% on S; and the lowest mode of the waves that double the cell, at L, is 44 cm⁻¹, moving the atoms mostly across the wavevector, with 70% of its kinetic energy on In (65% on In2) and 22% on S (13% on S2). A mode can be low because its atoms are heavy, so these shares needn't show which atom is held most loosely.", "At 600 K its phonons are strongly damped. Heat then also shifts their frequencies, which is left out, and can change the value by a third or more.", "A separate calculation of its harmonic spectrum, by frozen waves, found no imaginary mode at its own wavevectors.", "The remaining notes are on the crystal's structure and ground state.", "Learned potentials relaxed some other structures of this formula and put them higher, and DFT didn't calculate them, so one may still be lower."]}, "run_times": {"this_property": ["Drawing of randomly displaced supercells: 1 s on 4 vCPUs (AMD EPYC).", "r²SCAN single point, 60 runs: from 17 s (42 atoms, 32 k-points) to 75 s (70 atoms, 36 k-points) on 16 vCPUs (AMD EPYC), summing to 32 min.", "r²SCAN DFPT permittivity and Born charges with their ground state (14 atoms, 5×5×5 k-mesh, further k-points of its own for the field's response): 40 s on 16 vCPUs (AMD EPYC).", "phono3py and FourPhonon, phonon Boltzmann transport with three-phonon scattering and randomly sampled four-phonon processes, after a fit of force constants to given forces (14 atoms, 729 three-phonon q-points): 86 s on 16 vCPUs (AMD EPYC).", "Together these used 9.2 vCPU-hours."]}}